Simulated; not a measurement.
{"formula": "Sr2PtSbN", "space_group": "P4/mmm", "property": "Mössbauer parameters", "of": {"nucleus": "121Sb"}, "method": {"name": "r²SCAN+rVV10", "program": "dft", "known_error": "In our tests its isomer shifts missed 16 measured ones by 0.5 mm/s on average, and its quadrupole couplings missed 83 measured ones of various elements, three of them Sb's, by 10% in the median."}, "notes": ["The parameters are for atoms at rest. Velocities are for the γ ray of 37.13 keV. The coupling is eQVzz, for the ground level's tabulated quadrupole moment Q of −543 mb (Stone, IAEA, INDC(NDS)-0833, 2021).", "The isomer shift is against InSb, from the density at the nucleus by a straight line that is fitted to the measured shifts of 16 sites. In our tests that line put InSb itself at +0.47 mm/s, and not at zero. How well it ranks similar crystals hasn't been tested.", "Spin–orbit coupling is left out, which can move the gradients at and beside Pt and Sb. In our tests it moved some heavy elements' by next to nothing, and Bi's in Bi₂Se₃ by over half."], "structure": {"cell": {"a": 5.672, "c": 3.762}, "sites": [["Sr", "2e", 0, 0.5, 0.5], ["Pt", "1a", 0, 0, 0], ["Sb", "1c", 0.5, 0.5, 0], ["N", "1b", 0, 0, 0.5]], "relaxed_in": "r²SCAN+rVV10", "starting_structure": "a calculated one from the Alexandria database"}, "values": {"sites": {"Sb": {"isomer_shift_mm_per_s": 0.25, "quadrupole_coupling_mm_per_s": -14.47, "Vzz_1e21_V_per_m2": 33.0, "asymmetry": 0, "Vzz_axis": "along c (towards a neighbouring Sb)"}}}, "ground_state": {"method": "r²SCAN+rVV10", "program": "dft", "energy_above_hull_meV_per_atom": 92, "magnetic_order": "none"}, "notes_on_the_results": {"notes": ["By Löwdin's projections, Sb's valence shell holds 1.50 s and 3.79 p electrons, of which the p orbital along the axis of Vzz holds 1.06 electrons, and the two across it 1.36 each on average. These counts move charge from anions to cations, so they compare only between sites with like neighbours, and to about 0.03 electron. In our tests such counts followed large changes of a gradient, but not always those of about 10%. In a few test crystals an s electron was worth about −19 mm/s of shift, and a p electron +1."]}, "run_times": {"this_property": ["r²SCAN+rVV10 single point with electric field gradients (5 atoms, 3,000 k-points): 12 s on 16 vCPUs (Intel Xeon).", "r²SCAN+rVV10 single point with electric field gradients (5 atoms, 1,536 k-points): 26 s on 4 vCPUs (Intel Xeon).", "r²SCAN+rVV10 single point (5 atoms, 720 k-points): 20 s on 4 vCPUs (Intel Xeon).", "Together these used 6.3 vCPU-minutes."]}}